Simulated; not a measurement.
{"formula": "Na3MnCr3Se8", "space_group": "R-3m", "property": "effective masses", "method": {"name": "r²SCAN without spin–orbit coupling or phonons, as the bare bands' conductivity masses, averaged over each edge's carriers at 300 K", "program": "The DFT code and BoltzTraP2 26.3.1", "known_error": "Our tests don't cover masses that fail their checks, or that are from a gap under 0.1 eV."}, "notes": ["Carrier masses, by BoltzTraP2 on the DFT code's bands in r²SCAN without spin–orbit coupling, whose gap is 0.08 eV. They are averaged over the carriers in all of a band edge's valleys at 300 K, with one relaxation time. Below, k is in the reciprocal axes of the conventional cell. The figures in these notes are only a guide, and aren't given as values.", "The remaining notes are on the crystal's structure and ground state.", "r²SCAN can choose the wrong magnetic order, or give one to a crystal that really has none."], "caution": "Some of these results are doubtful; see the notes after them.", "structure": {"cell": {"a": 7.417, "c": 20.598}, "sites": [["Na", "9d", 0.5, 0, 0.5], ["Mn", "3a", 0, 0, 0], ["Cr", "9e", 0.5, 0, 0], ["Se", "6c", 0, 0, 0.2657], ["Se", "18h", 0.1656, 0.8344, 0.0663]], "relaxed_in": "r²SCAN", "starting_structure": "a calculated one from the Alexandria database"}, "values": {"electron_mass_mₑ": null, "hole_mass_mₑ": null}, "ground_state": {"method": "r²SCAN", "program": "dft", "energy_above_hull_meV_per_atom": 0, "magnetic_order": "ferromagnetic", "kind_of_order_is_decided_in_this_method": false}, "notes_on_the_results": {"notes": ["Electrons, whose edge lies at the zone-boundary point k = (0, 0.5, 1): 0.37 mₑ in the ab plane and 0.58 along c, with a harmonic mean of 0.42. Their density-of-states mass, that of one band with both spins which would hold as many carriers as all their valleys do, is 0.54 mₑ. At the edge's own wavevector, the next band of its spin lies 0.98 eV higher. Among the states within 0.1 eV of the edge, that vertical distance falls to about 0.87 eV. The other spin's edge lies about 1.22 eV higher.", "Holes, whose edge lies at Γ: 1.19 mₑ in the ab plane and 13.6 along c, with a harmonic mean of 1.71. Their density-of-states mass, that of one band with both spins which would hold as many carriers as all their valleys do, is 2.30 mₑ. Two bands of one spin meet at the edge, to within 5 meV. The other spin's edge lies about 0.13 eV lower.", "With a gap under 0.1 eV the masses are unsure, since a slight error in the levels could close it, or change a light mass greatly.", "The remaining notes are on the crystal's structure and ground state.", "The magnetic order is undecided, since the lowest states are too close to rank with confidence.", "The gap depends on the order: in r²SCAN and on the same k-points, another state, with opposed spins and no net moment, has a gap of 0.35 eV.", "Calculated moments can open a gap as narrow as this crystal's in one that is really a metal, as r²SCAN's do in TaSe₂, though a real gap may also be wider."]}, "run_times": {"this_property": ["r²SCAN single point with band energies, 6 runs (15 atoms, 400 k-points, spin-polarised): from 37 s (bands at 28 k-points) to 2.7 min (bands at 320 k-points) on 16 vCPUs (Intel Xeon), summing to 9.4 min.", "BoltzTraP2, band interpolation and Boltzmann transport (15 atoms, 5 bands, 450 irreducible k-points): 14 s on 4 vCPUs (AMD EPYC).", "Together these used 2.5 vCPU-hours."]}}